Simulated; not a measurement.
{"material": "Cr(110) on BeO(10−10) (wurtzite structure)", "family": "metal films on oxides and halides", "design": {"metal": "Cr(110)", "substrate": "BeO(10-10)"}, "interface": "Cr(110) on BeO(10−10) (wurtzite structure)", "metal_structure": "bcc", "model": "A clean film on a clean face, at 0 K. It is strained to a common cell with at least six of its atoms to a layer, and never to a smaller one or a multiple of that, even where the two lattices match, so it usually meets the face at many different sites. The work of adhesion is the work to part them, or twice the metal's surface energy if that is less. The contact angle follows from it by the Young–Dupré equation.", "method": "r²SCAN+rVV10 with PAW at 450 eV, in our DFT code. The learned potential PET-MAD searched for the face's reconstruction and the film's placing, and DFT relaxed the lowest that it found, with the ceramic's lower half held and the film's outer layers rigid. There is no dipole correction. Each material's crystal and surface energy, and an insulator's band edges, were calculated once beforehand, and aren't among this design's timed runs.", "check_against_measurements": {"summary": "The work of adhesion was compared with published wetting, mostly read at second hand (Harding 1970, Ogino 1973, Li 1992, Gladkikh 2015, and others). Nearly all is of liquid drops, whose works were divided by 0.78, the median ratio of the liquids' measured tensions to the calculated surface energies. On 46 pairs, changes were 0.73 J/m² off, against 0.84 for predicting none, but changes of substrate alone were no better than predicting none, and Fe, Co and Ni on silica came out about 1 J/m² too low. So the least change is supported only for a change of metal. A single contact angle, fitted to all pairs, does better, at 0.60. Pairs that reacted in the laboratory were left out, though some are allowed here, such as Ti on MgO. The angle was not scored, and the height and the barrier are unchecked. Three pairs that were found later, on Y₂O₃ and BaTiO₃, were missed by 0.4 to 0.6 J/m², and leave those figures nearly as they are. Only 16 of the listed crystals were compared, so the rest are unchecked, as are films of Sb, Bi and compounds.", "properties": {"work of adhesion": {"bar": "missed, with an error in a change of 0.73 J/m² where at most 0.45 was allowed, and 73% of signs right where 80% were needed", "least_change_taken_as_resolved": "0.8 J/m²"}}, "failed": {"a work of adhesion's change between two substrates": "an error in a change of 0.68 J/m², against a bar of 0.45 and 0.60 for predicting no change"}}, "warnings": ["This method makes chromium far too magnetic, with 2.4 to 2.8 μB inside test films and a lattice constant of 2.945 Å in our DFT code, and 2.7 μB and 2.950 Å for the crystal in VASP, against a measured 0.62 μB and 2.884 Å (as quoted by Harris-Lee et al. 2021, arXiv:2103.02532). Held nonmagnetic, in cells of other strains, its surface energy was a quarter higher, and its work to part about 0.1 J/m² higher on three oxides and 1.0 higher on one nitride. So its values needn't be real chromium's.", "The pair was screened for reactions by a potential with no spin, which can miss this metal's."], "work_of_adhesion_J_per_m2": 1.38, "work_to_part_J_per_m2": 1.38, "work_to_part_before_sides_relax_J_per_m2": 2.16, "work_to_part_by_PET_MAD_J_per_m2": 1.43, "given_back_as_sides_relax_J_per_m2": {"film": 0.12, "ceramic": 0.66}, "contact_angle_degrees": 124, "metal_surface_energy_J_per_m2": 3.13, "ceramic_surface_energy_mean_of_both_faces_J_per_m2": 1.71, "first_layer_above_highest_ceramic_atom_angstrom": 2.03, "first_layer_to_nearest_ceramic_atom": {"Cr–Be": {"least_angstrom": 2.48, "mean_angstrom": 2.65, "film_atoms": 10, "film_atoms_near_the_least": 9, "near_means_within_angstrom": 0.35}, "Cr–O": {"least_angstrom": 2.05, "mean_angstrom": 2.53, "film_atoms": 10, "film_atoms_near_the_least": 5, "near_means_within_angstrom": 0.35}}, "in_the_top_angstrom_of_a_cell_of_the_bare_face": "2 O and 2 Be", "area_angstrom2": 58.6, "film_principal_strains": [0.0059, -0.0501], "angle_as_laid_between_film_shortest_in_plane_bond_and_face_shortest_repeat_degrees": 10.2, "k_mesh": [5, 2, 1], "electron_barrier_with_HSE06_edges_eV": 5.04, "ceramic_HSE06_gap_on_its_mesh_eV": 9.63, "barrier_range_over_the_middle_atoms_eV": 0.6, "barrier_definition": "The bulk's HSE06 conduction edge, lined up on the electrostatic potential at the slab's middle atoms, less the slab's r²SCAN+rVV10 Fermi level. The range is the span of those atoms' line-ups. That span is between single sites of a thin, relaxed slab, and isn't the mean's error. In 173 test designs the innermost atoms alone moved the mean by at most about 0.25 eV.", "bulk_HSE06_and_r2SCAN_edges_seconds_on_16_CPUs": 11, "structure_relaxed_by_PET_MAD": {"cell_angstrom": [[2.687, 4.362, 0.0], [-10.747, 4.362, 0.0], [0.0, 0.0, 26.797]], "elements": ["Be", "Be", "Be", "Be", "Be", "O", "O", "O", "O", "O", "Be", "Be", "Be", "Be", "Be", "O", "O", "O", "O", "O", "Be", "Be", "Be", "Be", "Be", "O", "O", "O", "O", "O", "Be", "Be", "Be", "Be", "Be", "O", "O", "O", "O", "O", "Be", "Be", "Be", "Be", "Be", "O", "O", "O", "O", "O", "Be", "Be", "Be", "Be", "Be", "O", "O", "O", "O", "O", "Be", "Be", "Be", "Be", "Be", "O", "O", "O", "O", "O", "Be", "Be", "Be", "Be", "Be", "O", "O", "O", "O", "O", "Cr", "Cr", "Cr", "Cr", "Cr", "Cr", "Cr", "Cr", "Cr", "Cr", "Cr", "Cr", "Cr", "Cr", "Cr", "Cr", "Cr", "Cr", "Cr", "Cr", "Cr", "Cr", "Cr", "Cr", "Cr", "Cr", "Cr", "Cr", "Cr", "Cr", "Cr", "Cr", "Cr", "Cr", "Cr", "Cr", "Cr", "Cr", "Cr", "Cr"], "positions_angstrom": [[-5.374, 3.52, 5.75], [-2.687, 3.52, 5.75], [-0.0, 3.52, 5.75], [-8.06, 3.52, 5.75], [-8.06, 7.883, 5.75], [-5.374, 6.415, 5.5], [-2.688, 6.415, 5.5], [-2.688, 2.053, 5.5], [-8.061, 6.415, 5.5], [-0.001, 2.053, 5.5], [-6.717, 5.857, 6.079], [-4.031, 5.857, 6.079], [-1.344, 5.857, 6.079], [-9.404, 5.857, 6.079], [-1.344, 1.495, 6.079], [-9.404, 4.211, 6.15], [-6.718, 4.211, 6.15], [-4.031, 4.211, 6.15], [1.342, 4.211, 6.15], [-1.344, 4.211, 6.15], [-6.717, 4.408, 7.84], [-4.03, 4.408, 7.84], [-1.344, 4.408, 7.84], [-9.404, 4.408, 7.84], [1.343, 4.408, 7.84], [-6.717, 6.016, 7.819], [-4.03, 6.016, 7.819], [-4.03, 1.653, 7.819], [-9.404, 6.016, 7.819], [-1.344, 1.653, 7.819], [-5.373, 6.549, 8.544], [-5.373, 2.186, 8.544], [-2.687, 2.186, 8.544], [-8.06, 6.549, 8.544], [-0.0, 2.186, 8.544], [-8.06, 3.834, 8.544], [-5.373, 3.834, 8.544], [-2.687, 3.834, 8.544], [-8.06, 8.196, 8.544], [-0.0, 3.834, 8.544], [-5.367, 4.389, 10.126], [-2.69, 4.372, 10.121], [-0.012, 4.357, 10.112], [-8.05, 4.385, 10.116], [-0.003, -0.0, 10.111], [-5.356, 6.024, 10.147], [-2.685, 6.012, 10.162], [-2.701, 1.629, 10.15], [-8.052, 6.014, 10.127], [-0.015, 1.628, 10.129], [-6.709, 6.575, 10.827], [-4.019, 6.596, 10.859], [-4.029, 2.204, 10.856], [1.333, 2.169, 10.806], [-1.356, 2.171, 10.832], [-9.387, 3.851, 10.867], [-6.714, 3.867, 10.89], [-4.032, 3.83, 10.869], [1.338, 3.801, 10.834], [-1.352, 3.798, 10.85], [-6.682, 3.745, 12.563], [-4.014, 3.708, 12.529], [-1.363, 3.636, 12.493], [-6.715, 8.056, 12.513], [1.31, 3.615, 12.459], [-6.719, 6.418, 12.478], [-4.002, 6.48, 12.548], [-4.016, 2.075, 12.578], [-9.444, 6.332, 12.467], [-1.369, 1.997, 12.535], [-5.369, 5.899, 13.166], [-2.674, 5.832, 13.184], [-2.699, 1.388, 13.186], [-8.089, 5.892, 13.166], [-0.043, 1.379, 13.16], [-8.041, 4.268, 13.357], [-5.323, 4.333, 13.21], [-2.661, 4.272, 13.15], [-8.101, 8.515, 13.153], [-0.016, 4.181, 13.124], [-8.092, 12.768, 15.135], [-11.926, 10.897, 15.392], [-13.038, 13.443, 15.255], [-16.703, 11.895, 15.288], [-7.04, 10.202, 15.485], [-8.342, 8.033, 15.168], [-9.465, 10.583, 15.422], [-10.604, 13.084, 15.182], [-14.333, 11.286, 15.411], [-15.425, 13.919, 15.352], [-8.958, 9.204, 17.224], [-9.996, 11.841, 17.221], [-13.831, 10.066, 17.216], [-14.867, 12.691, 17.255], [-15.889, 15.321, 17.241], [-7.551, 11.414, 17.234], [-11.395, 9.636, 17.211], [-12.439, 12.257, 17.238], [-13.542, 14.866, 17.238], [-17.284, 13.118, 17.24], [-8.144, 12.692, 19.214], [-11.906, 10.948, 19.214], [-12.98, 13.565, 19.214], [-16.742, 11.82, 19.214], [-7.07, 10.075, 19.214], [-8.413, 7.894, 19.214], [-9.488, 10.511, 19.214], [-10.562, 13.129, 19.214], [-14.324, 11.384, 19.214], [-15.398, 14.001, 19.214], [-8.95, 9.203, 21.296], [-10.025, 11.82, 21.296], [-13.786, 10.075, 21.296], [-14.861, 12.692, 21.296], [-15.936, 15.31, 21.296], [-7.607, 11.384, 21.297], [-11.368, 9.639, 21.297], [-12.443, 12.256, 21.297], [-13.518, 14.874, 21.297], [-17.279, 13.129, 21.297]]}, "structure_relaxed_by_DFT": {"cell_angstrom": [[2.687, 4.362, 0.0], [-10.747, 4.362, 0.0], [0.0, 0.0, 26.797]], "elements": ["Be", "Be", "Be", "Be", "Be", "O", "O", "O", "O", "O", "Be", "Be", "Be", "Be", "Be", "O", "O", "O", "O", "O", "Be", "Be", "Be", "Be", "Be", "O", "O", "O", "O", "O", "Be", "Be", "Be", "Be", "Be", "O", "O", "O", "O", "O", "Be", "Be", "Be", "Be", "Be", "O", "O", "O", "O", "O", "Be", "Be", "Be", "Be", "Be", "O", "O", "O", "O", "O", "Be", "Be", "Be", "Be", "Be", "O", "O", "O", "O", "O", "Be", "Be", "Be", "Be", "Be", "O", "O", "O", "O", "O", "Cr", "Cr", "Cr", "Cr", "Cr", "Cr", "Cr", "Cr", "Cr", "Cr", "Cr", "Cr", "Cr", "Cr", "Cr", "Cr", "Cr", "Cr", "Cr", "Cr", "Cr", "Cr", "Cr", "Cr", "Cr", "Cr", "Cr", "Cr", "Cr", "Cr", "Cr", "Cr", "Cr", "Cr", "Cr", "Cr", "Cr", "Cr", "Cr", "Cr"], "positions_angstrom": [[-5.374, 3.52, 5.75], [-2.687, 3.52, 5.75], [-0.0, 3.52, 5.75], [-8.06, 3.52, 5.75], [-8.06, 7.883, 5.75], [-5.374, 6.415, 5.5], [-2.688, 6.415, 5.5], [-2.688, 2.053, 5.5], [-8.061, 6.415, 5.5], [-0.001, 2.053, 5.5], [-6.717, 5.857, 6.079], [-4.031, 5.857, 6.079], [-1.344, 5.857, 6.079], [-9.404, 5.857, 6.079], [-1.344, 1.495, 6.079], [-9.404, 4.211, 6.15], [-6.718, 4.211, 6.15], [-4.031, 4.211, 6.15], [1.342, 4.211, 6.15], [-1.344, 4.211, 6.15], [-6.717, 4.408, 7.84], [-4.03, 4.408, 7.84], [-1.344, 4.408, 7.84], [-9.404, 4.408, 7.84], [1.343, 4.408, 7.84], [-6.717, 6.016, 7.819], [-4.03, 6.016, 7.819], [-4.03, 1.653, 7.819], [-9.404, 6.016, 7.819], [-1.344, 1.653, 7.819], [-5.373, 6.549, 8.544], [-5.373, 2.186, 8.544], [-2.687, 2.186, 8.544], [-8.06, 6.549, 8.544], [-0.0, 2.186, 8.544], [-8.06, 3.834, 8.544], [-5.373, 3.834, 8.544], [-2.687, 3.834, 8.544], [-8.06, 8.196, 8.544], [-0.0, 3.834, 8.544], [-5.368, 4.388, 10.138], [-2.689, 4.377, 10.132], [-0.009, 4.366, 10.123], [-8.052, 4.384, 10.128], [-0.003, 0.006, 10.125], [-5.362, 6.029, 10.135], [-2.688, 6.021, 10.138], [-2.698, 1.641, 10.122], [-8.054, 6.018, 10.116], [-0.01, 1.636, 10.108], [-6.713, 6.567, 10.834], [-4.019, 6.585, 10.861], [-4.027, 2.199, 10.852], [1.33, 2.169, 10.816], [-1.353, 2.172, 10.832], [-9.391, 3.853, 10.866], [-6.715, 3.87, 10.886], [-4.033, 3.845, 10.861], [1.339, 3.815, 10.833], [-1.35, 3.817, 10.839], [-6.694, 3.729, 12.568], [-4.013, 3.693, 12.533], [-1.354, 3.643, 12.492], [-6.721, 8.057, 12.523], [1.314, 3.634, 12.471], [-6.724, 6.4, 12.473], [-4.007, 6.452, 12.522], [-4.014, 2.054, 12.503], [-9.446, 6.337, 12.445], [-1.36, 1.996, 12.468], [-5.366, 5.866, 13.14], [-2.653, 5.829, 13.172], [-2.685, 1.42, 13.179], [-8.108, 5.864, 13.139], [-0.051, 1.403, 13.175], [-8.052, 4.25, 13.332], [-5.336, 4.297, 13.232], [-2.665, 4.257, 13.159], [-8.095, 8.522, 13.169], [-0.013, 4.194, 13.133], [-8.107, 12.705, 15.176], [-11.9, 10.865, 15.484], [-12.993, 13.46, 15.305], [-16.736, 11.812, 15.324], [-7.027, 10.156, 15.52], [-8.363, 7.941, 15.194], [-9.453, 10.518, 15.496], [-10.565, 13.07, 15.226], [-14.343, 11.263, 15.47], [-15.378, 13.96, 15.404], [-8.94, 9.18, 17.49], [-9.996, 11.815, 17.492], [-13.812, 10.024, 17.493], [-14.855, 12.661, 17.503], [-15.889, 15.309, 17.486], [-7.559, 11.397, 17.498], [-11.375, 9.602, 17.491], [-12.431, 12.228, 17.494], [-13.529, 14.837, 17.484], [-17.265, 13.108, 17.5], [-8.132, 12.672, 19.601], [-11.894, 10.927, 19.601], [-12.968, 13.545, 19.601], [-16.73, 11.8, 19.601], [-7.058, 10.055, 19.601], [-8.401, 7.873, 19.601], [-9.476, 10.491, 19.601], [-10.55, 13.108, 19.601], [-14.312, 11.363, 19.601], [-15.386, 13.981, 19.601], [-8.938, 9.182, 21.684], [-10.013, 11.8, 21.684], [-13.774, 10.055, 21.684], [-14.849, 12.672, 21.684], [-15.924, 15.29, 21.684], [-7.595, 11.363, 21.684], [-11.356, 9.618, 21.684], [-12.431, 12.236, 21.684], [-13.506, 14.853, 21.684], [-17.267, 13.108, 21.684]]}, "run_times": ["search of a film's placings with PET-MAD (120 atoms): 60 s on 16 vCPUs (AMD EPYC).", "r²SCAN+rVV10 relaxation of a slab in our DFT code (120 atoms): 248 s on 60 vCPUs (AMD EPYC).", "r²SCAN+rVV10 relaxation of a slab in our DFT code, 5 runs (40 to 80 atoms): 41 to 157 s each on 16 vCPUs (AMD EPYC).", "r²SCAN+rVV10 levels of a slab in our DFT code (120 atoms): 77 s on 60 vCPUs (Intel Xeon)."]}